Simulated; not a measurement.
{"formula": "Ba2EuUO6", "space_group": "P2_1/c", "property": "relaxed structure and formation energy", "method": {"name": "r²SCAN", "program": "dft", "known_error": "On compounds of Pa to Cm in our tests, with or without rVV10, it missed over 50 measured formation enthalpies by 0.07 to 0.08 eV per atom and 147 volumes by 2.2% on average. Its competing phases and elements may have used any of our builds. Put on one zero, their energies agreed within 0.13 meV per atom in nine of ten, but about one magnetic run in fifty ended in another state."}, "notes": ["A learned potential took the relaxation's first steps, and DFT finished it. No distortion of lower symmetry was looked for, except any that an order of spins or orbitals brings, so the crystal may be unstable against one.", "The values with spin–orbit coupling rest on a further run, with no atom moved and the spins started along c. All the others leave it out. With Pa to Cm we haven't tested the coupling's effect on the formation energy against measurement, and it can differ much between functionals and between programs.", "The hull is built from a list of measured and predicted phases of these elements, in the same method. Most of those were relaxed by a learned potential and then loosely by DFT, which in a few left the potential's cell as it was.", "In our tests the cohesive energies of Th to Cm missed by up to 1 eV per atom.", "A label such as O1 counts that element's sites, in the structure's order.", "Through its 9 O, Ba shares faces with 1 Eu and 1 U, edges with 6 Ba, 3 Eu and 3 U, and corners with 6 Ba. Through its 6 O, Eu shares faces with 2 Ba, edges with 6 Ba, and corners with 6 U. Through its 6 O, U shares faces with 2 Ba, edges with 6 Ba, and corners with 6 Eu.", "r²SCAN can make the volume of a compound of divalent Eu 5% too small. It also binds trivalent Eu too weakly, by about 0.6 eV for each Eu atom beyond its usual error, in our test against measurement.", "A partly filled 5f shell has several states in r²SCAN, and a calculation can end in one that is up to 0.1 eV per atom above the lowest, with another gap and another ranking of the magnetic orders.", "The moments on uranium are the spins alone, without the orbital moment, which opposes the spin and is usually as large or larger. The real moments on uranium, and their order, may be quite different, or they may vanish.", "Uranium has no stable isotope, so this crystal is radioactive.", "r²SCAN can give a metal moments that are too large, or that the real one lacks, and can choose the wrong order."], "caution": "Some of these results are doubtful; see the notes after them.", "structure": {"cell": {"a": 6.232, "b": 6.218, "c": 10.74, "beta": 125.25}, "sites": [["Ba", "4e", 0.2566, 0.024, 0.75], ["Eu", "2a", 0, 0, 0], ["U", "2d", 0.5, 0, 0.5], ["O", "4e", 0.1857, 0.0205, 0.2638], ["O", "4e", 0.2752, 0.7086, 0.0398], ["O", "4e", 0.3376, 0.2329, 0.0448]], "relaxed_in": "r²SCAN", "before_relaxation": {"source": "a guess, made by putting other elements into another crystal's structure, and relaxing or resizing it with learned potentials", "space_group": "P2_1/c", "cell": {"a": 6.195, "b": 6.223, "c": 10.71, "beta": 125.17}, "sites": [["Ba", "4e", 0.2572, 0.0204, 0.7503], ["Eu", "2a", 0, 0, 0], ["U", "2d", 0.5, 0, 0.5], ["O", "4e", 0.1859, 0.0158, 0.261], ["O", "4e", 0.2715, 0.712, 0.0388], ["O", "4e", 0.3299, 0.2321, 0.0417]]}}, "values": {"formation_energy_eV_per_atom": -3.394, "energy_above_hull_meV_per_atom": 0, "cohesive_energy_eV_per_atom": 6.27, "band_gap_eV": 0.0, "states_at_fermi_level_per_eV_per_atom": 1.07, "unenhanced_sommerfeld_coefficient_mJ_per_K2_per_mol_of_atoms": 2.51, "density_g_per_cm3": 7.43, "volume_Å3_per_atom": 16.99, "magnetic_order": "ferromagnetic", "kind_of_order_is_decided_in_this_method": false, "net_moment_μB_per_formula_unit": 7.0, "formation_energy_with_spin_orbit_eV_per_atom": -3.421, "band_gap_with_spin_orbit_eV": 0.0, "states_at_fermi_level_with_spin_orbit_per_eV_per_atom": 1.08, "dimensions_of_bonding": 3, "is_polar": false, "nearest_neighbours_Å": {"U–O": 2.13, "Eu–O": 2.36, "Ba–O": 2.69}, "neighbours": {"Ba": "9 O at 2.69 to 3.43 Å [3 more O at 3.57 to 3.67 Å]", "Eu": "6 O (4 at 2.36 and 2 at 2.37 Å) [EuO₆ octahedron]", "U": "6 O (4 at 2.13 and 2 at 2.14 Å) [UO₆ octahedron]", "O1": "1 U at 2.13 Å, 1 Eu at 2.37 Å and 3 Ba (1 at 2.69, 1 at 2.88 and 1 at 3.43 Å)", "O2": "1 U at 2.13 Å, 1 Eu at 2.36 Å and 3 Ba (1 at 2.74, 1 at 2.96 and 1 at 3.18 Å)", "O3": "1 U at 2.14 Å, 1 Eu at 2.36 Å and 3 Ba (1 at 2.72, 1 at 2.95 and 1 at 3.18 Å)"}, "shortest_distances_of_other_pairs_Å": {"Ba–U": 3.68, "Ba–Eu": 3.68}, "lowest_mixture_of_other_formulas": [{"formula": "Ba3UO6", "space_group": "P2_1/c", "share_of_atoms": 0.667, "formation_energy_eV_per_atom": -3.291, "structure_is_by_analogy": true}, {"formula": "Eu3UO6", "space_group": "R-3", "share_of_atoms": 0.333, "formation_energy_eV_per_atom": -3.474, "structure_is_by_analogy": true}], "energy_above_that_mixture_meV_per_atom": -42}, "notes_on_the_results": {"notes": ["The states at the Fermi level are averaged over about 0.1 eV. Its bands overlap so little that this average may be what gives it most of them, so they and the Sommerfeld coefficient are only rough.", "The formation energy is relative to bcc Ba, distorted bcc Eu (antiferromagnetic in r²SCAN), α-U and O₂ molecules.", "Learned potentials relaxed some other structures of this formula and put them higher, and DFT didn't calculate them, so one may still be lower. The nearest is in space group Fm-3m, and is estimated to lie about 40 meV per atom higher.", "The relaxed crystal is itself among the listed phases, one built by analogy with a form of Ba₂SrUO₆.", "Its Eu has a moment of about 6 μB, which marks it as trivalent, or nearly so. The real trivalent ion has no moment in its ground state, since its orbital moment, which is left out here, cancels its spin. r²SCAN also puts its one empty majority-spin 4f level at or just above the Fermi level, which closes any real gap or makes it far too narrow.", "The magnetic order is undecided, since the lowest states are too close to rank with confidence.", "Any gap is under 0.05 eV, as the valence and conduction bands touch or nearly do. r²SCAN puts europium's filled 4f states too high, which often closes a gap, and then makes its magnetic order unreliable. In that functional the crystal's electrons nearly fill whole bands, so the real one may well be a semiconductor. r²SCAN puts the filled 5f levels of uranium too high and the empty ones too low, which can close a gap, and then makes its magnetic order unreliable. Such salts are usually insulators, so the real crystal may well have a gap."]}, "run_times": {"relaxation_and_ground_state": ["The learned potential PET-OMat, first guess at the structure, which DFT may not use (20 atoms): 13 s on 4 vCPUs (AMD EPYC).", "r²SCAN single point (20 atoms, 36 k-points, spin-polarised): 75 s on 4 vCPUs (Intel Xeon).", "r²SCAN single point, 28 runs (spin-polarised): from 10 s (20 atoms, 60 k-points, light settings) to 3.0 min (40 atoms, 128 k-points) on 16 vCPUs, summing to 27 min.", "r²SCAN relaxation (20 atoms, 120 k-points, spin-polarised, 7 steps): 13 min on 16 vCPUs (Intel Xeon).", "r²SCAN single point with band energies, 2 runs (20 atoms, 256 k-points, spin-polarised): 1.8 min (bands at 25 k-points) and 2.2 min (bands at 209 k-points) on 16 vCPUs (Intel Xeon).", "r²SCAN single point with density of states (20 atoms, 75 k-points, 600-point k-mesh for the density of states, spin-polarised): 65 s on 16 vCPUs (Intel Xeon).", "r²SCAN+SOC single point with density of states (20 atoms, 75 k-points, 600-point k-mesh for the density of states): 24 min on 16 vCPUs (AMD EPYC).", "Together these used 18 vCPU-hours."]}}